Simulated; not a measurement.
{"series": "The cleavage of C40 MoSi2", "what_changes": "the plane", "about": "These values are gathered from the members' own records, and the series may have further members that aren't given here. A pair of members is compared in the methods that have both. The methods disagree on it if two put it in opposite orders, each by more than any stated margin, and it's otherwise too close to tell if one is within that margin. Signs are counted likewise. A percentage is null where the mean size is within the margin. Agreement between methods doesn't show that they're right.", "quantities": [{"quantity": "the lowest relaxed work of separation, in J/m²", "methods_and_checks": ["The work of separation is the energy to part the crystal at a cut, per unit area, and so is the sum of the two new faces' energies. The rigid one moves the two sides apart with no atom relaxed, and the traction is its slope with the opening. r²SCAN relaxed a member in VASP 6.6.1 (a patched build), and any other functional is a single point on its structures, strained to its own lattice but for HSE06 and r²SCAN+rVV10. The main method missed its check against published measurements, most of them taken from abstracts or at second hand: Griffith's toughness was off by 64% (1.3 MPa√m) at the median of 12 measured planes of metallic crystals, and too low in 9, as plastic flow adds to the real one, and the order was right in 60% of the pairs whose measurements differ by over 30%. The plane of lowest toughness was one that is seen to cleave most readily in 36 of 47 crystals."], "members": [{"member": "(0 0 0 1)", "note": "This crystal was treated as a metal, though r²SCAN gives it a gap of about 0.2 eV, so no hybrid was run.", "r2SCAN": 4.24, "PBEsol": 4.57, "RPBE": 3.72, "r2SCAN+rVV10": 4.8}, {"member": "(1 0 -1 1)", "note": "No wider cell was searched. From either of two starts, a single point for PBEsol's value kept under half the moments of the state that it repeats, so it may be another magnetic state's. From either of two starts, a single point for RPBE's value kept under half the moments of the state that it repeats, so it may be another magnetic state's. r²SCAN gave the host's atoms at the faces moments of up to 0.24 μB, though the crystal isn't a magnet. It tends to overstate metals' magnetism. This crystal was treated as a metal, though r²SCAN gives it a gap of about 0.2 eV, so no hybrid was run.", "r2SCAN": 4.29, "PBEsol": 4.69, "RPBE": 3.74, "r2SCAN+rVV10": 4.86}], "agreement": {"margin": 0.03, "all methods": {"on_each_member's_sign": {"agree": 2, "disagree": 0}, "on_each_pair's_order": {"agree": 0, "disagree": 0, "too_close_to_tell": 1}}, "PBEsol against r2SCAN": {"on_each_member's_sign": {"agree": 2, "disagree": 0}, "on_each_pair's_order": {"agree": 1, "disagree": 0}, "mean_difference": 0.365, "mean_absolute_difference_as_percent_of_the_mean_size": 8.6, "mean_absolute_difference_in_changes_between_members_as_percent_of_their_mean_size": 140.0}, "RPBE against r2SCAN": {"on_each_member's_sign": {"agree": 2, "disagree": 0}, "on_each_pair's_order": {"agree": 0, "disagree": 0, "too_close_to_tell": 1}, "mean_difference": -0.535, "mean_absolute_difference_as_percent_of_the_mean_size": 12.5, "mean_absolute_difference_in_changes_between_members_as_percent_of_their_mean_size": 60.0}, "r2SCAN+rVV10 against r2SCAN": {"on_each_member's_sign": {"agree": 2, "disagree": 0}, "on_each_pair's_order": {"agree": 1, "disagree": 0}, "mean_difference": 0.565, "mean_absolute_difference_as_percent_of_the_mean_size": 13.2, "mean_absolute_difference_in_changes_between_members_as_percent_of_their_mean_size": 20.0}}}, {"quantity": "the rigid work of separation, in J/m²", "methods_and_checks": ["The work of separation is the energy to part the crystal at a cut, per unit area, and so is the sum of the two new faces' energies. The rigid one moves the two sides apart with no atom relaxed, and the traction is its slope with the opening. r²SCAN relaxed a member in VASP 6.6.1 (a patched build), and any other functional is a single point on its structures, strained to its own lattice but for HSE06 and r²SCAN+rVV10. The main method missed its check against published measurements, most of them taken from abstracts or at second hand: Griffith's toughness was off by 64% (1.3 MPa√m) at the median of 12 measured planes of metallic crystals, and too low in 9, as plastic flow adds to the real one, and the order was right in 60% of the pairs whose measurements differ by over 30%. The plane of lowest toughness was one that is seen to cleave most readily in 36 of 47 crystals."], "members": [{"member": "(0 0 0 1)", "note": "This crystal was treated as a metal, though r²SCAN gives it a gap of about 0.2 eV, so no hybrid was run.", "r2SCAN": 4.62, "PBEsol": 4.95, "RPBE": 4.09, "r2SCAN+rVV10": 5.19}, {"member": "(1 0 -1 1)", "note": "No wider cell was searched. From either of two starts, a single point for PBEsol's value kept under half the moments of the state that it repeats, so it may be another magnetic state's. From either of two starts, a single point for RPBE's value kept under half the moments of the state that it repeats, so it may be another magnetic state's. r²SCAN gave the host's atoms at the faces moments of up to 0.24 μB, though the crystal isn't a magnet. It tends to overstate metals' magnetism. This crystal was treated as a metal, though r²SCAN gives it a gap of about 0.2 eV, so no hybrid was run.", "r2SCAN": 4.77, "PBEsol": 5.11, "RPBE": 4.17, "r2SCAN+rVV10": 5.34}], "agreement": {"margin": 0.03, "all methods": {"on_each_member's_sign": {"agree": 2, "disagree": 0}, "on_each_pair's_order": {"agree": 1, "disagree": 0}}, "PBEsol against r2SCAN": {"on_each_member's_sign": {"agree": 2, "disagree": 0}, "on_each_pair's_order": {"agree": 1, "disagree": 0}, "mean_difference": 0.335, "mean_absolute_difference_as_percent_of_the_mean_size": 7.1, "mean_absolute_difference_in_changes_between_members_as_percent_of_their_mean_size": 6.7}, "RPBE against r2SCAN": {"on_each_member's_sign": {"agree": 2, "disagree": 0}, "on_each_pair's_order": {"agree": 1, "disagree": 0}, "mean_difference": -0.565, "mean_absolute_difference_as_percent_of_the_mean_size": 12.0, "mean_absolute_difference_in_changes_between_members_as_percent_of_their_mean_size": 46.7}, "r2SCAN+rVV10 against r2SCAN": {"on_each_member's_sign": {"agree": 2, "disagree": 0}, "on_each_pair's_order": {"agree": 1, "disagree": 0}, "mean_difference": 0.57, "mean_absolute_difference_as_percent_of_the_mean_size": 12.1, "mean_absolute_difference_in_changes_between_members_as_percent_of_their_mean_size": 0.0}}}, {"quantity": "the peak of the rigid traction, in GPa", "methods_and_checks": ["The work of separation is the energy to part the crystal at a cut, per unit area, and so is the sum of the two new faces' energies. The rigid one moves the two sides apart with no atom relaxed, and the traction is its slope with the opening. r²SCAN relaxed a member in VASP 6.6.1 (a patched build), and any other functional is a single point on its structures, strained to its own lattice but for HSE06 and r²SCAN+rVV10. The main method missed its check against published measurements, most of them taken from abstracts or at second hand: Griffith's toughness was off by 64% (1.3 MPa√m) at the median of 12 measured planes of metallic crystals, and too low in 9, as plastic flow adds to the real one, and the order was right in 60% of the pairs whose measurements differ by over 30%. The plane of lowest toughness was one that is seen to cleave most readily in 36 of 47 crystals."], "members": [{"member": "(0 0 0 1)", "note": "This crystal was treated as a metal, though r²SCAN gives it a gap of about 0.2 eV, so no hybrid was run.", "r2SCAN": 35.6, "PBEsol": 36.7, "RPBE": 32.6, "r2SCAN+rVV10": 36.7}, {"member": "(1 0 -1 1)", "note": "No wider cell was searched. From either of two starts, a single point for PBEsol's value kept under half the moments of the state that it repeats, so it may be another magnetic state's. From either of two starts, a single point for RPBE's value kept under half the moments of the state that it repeats, so it may be another magnetic state's. r²SCAN gave the host's atoms at the faces moments of up to 0.24 μB, though the crystal isn't a magnet. It tends to overstate metals' magnetism. This crystal was treated as a metal, though r²SCAN gives it a gap of about 0.2 eV, so no hybrid was run.", "r2SCAN": 36.2, "PBEsol": 36.4, "RPBE": 32.4, "r2SCAN+rVV10": 37.2}], "agreement": {"margin": 0.3, "all methods": {"on_each_member's_sign": {"agree": 2, "disagree": 0}, "on_each_pair's_order": {"agree": 0, "disagree": 0, "too_close_to_tell": 1}}, "PBEsol against r2SCAN": {"on_each_member's_sign": {"agree": 2, "disagree": 0}, "on_each_pair's_order": {"agree": 0, "disagree": 0, "too_close_to_tell": 1}, "mean_difference": 0.65, "mean_absolute_difference_as_percent_of_the_mean_size": 1.8, "mean_absolute_difference_in_changes_between_members_as_percent_of_their_mean_size": 150.0}, "RPBE against r2SCAN": {"on_each_member's_sign": {"agree": 2, "disagree": 0}, "on_each_pair's_order": {"agree": 0, "disagree": 0, "too_close_to_tell": 1}, "mean_difference": -3.4, "mean_absolute_difference_as_percent_of_the_mean_size": 9.5, "mean_absolute_difference_in_changes_between_members_as_percent_of_their_mean_size": 133.3}, "r2SCAN+rVV10 against r2SCAN": {"on_each_member's_sign": {"agree": 2, "disagree": 0}, "on_each_pair's_order": {"agree": 1, "disagree": 0}, "mean_difference": 1.05, "mean_absolute_difference_as_percent_of_the_mean_size": 2.9, "mean_absolute_difference_in_changes_between_members_as_percent_of_their_mean_size": 16.7}}}, {"quantity": "Griffith's toughness at its least, in MPa√m", "methods_and_checks": ["The work of separation is the energy to part the crystal at a cut, per unit area, and so is the sum of the two new faces' energies. The rigid one moves the two sides apart with no atom relaxed, and the traction is its slope with the opening. r²SCAN relaxed a member in VASP 6.6.1 (a patched build), and any other functional is a single point on its structures, strained to its own lattice but for HSE06 and r²SCAN+rVV10. The main method missed its check against published measurements, most of them taken from abstracts or at second hand: Griffith's toughness was off by 64% (1.3 MPa√m) at the median of 12 measured planes of metallic crystals, and too low in 9, as plastic flow adds to the real one, and the order was right in 60% of the pairs whose measurements differ by over 30%. The plane of lowest toughness was one that is seen to cleave most readily in 36 of 47 crystals."], "members": [{"member": "(0 0 0 1)", "note": "This crystal was treated as a metal, though r²SCAN gives it a gap of about 0.2 eV, so no hybrid was run.", "r2SCAN": 1.31}, {"member": "(1 0 -1 1)", "note": "No wider cell was searched. From either of two starts, a single point for PBEsol's value kept under half the moments of the state that it repeats, so it may be another magnetic state's. From either of two starts, a single point for RPBE's value kept under half the moments of the state that it repeats, so it may be another magnetic state's. r²SCAN gave the host's atoms at the faces moments of up to 0.24 μB, though the crystal isn't a magnet. It tends to overstate metals' magnetism. This crystal was treated as a metal, though r²SCAN gives it a gap of about 0.2 eV, so no hybrid was run.", "r2SCAN": 1.32}]}]}